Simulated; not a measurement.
{"formula": "NbRuSb", "space_group": "F-43m", "property": "electronic permittivity and Born charges", "method": {"name": "HSE06 perturbation theory, with the ions held, on the structure from r²SCAN", "program": "dft", "known_error": "In our tests of HSE06 on 19 crystals without moments, the electronic permittivity was typically 2% from the measured one, and at worst 35% too low."}, "notes": ["The indices and the reflectance, at normal incidence, hold well below the gap and above the vibrations, and the polarisability is by Clausius and Mossotti's relation.", "The structure's stability wasn't tested in HSE06.", "The values leave out spin–orbit coupling."], "caution": "Some of these results are doubtful; see the notes after them.", "structure": {"cell": {"a": 6.162}, "sites": [["Nb", "4a", 0, 0, 0], ["Ru", "4c", 0.25, 0.25, 0.25], ["Sb", "4b", 0.5, 0.5, 0.5]], "relaxed_in": "r²SCAN", "starting_structure": "a calculated one from the Materials Project"}, "values": {"electronic_permittivity": 18.2, "refractive_index": 4.27, "principal_refractive_indices": [4.272, 4.272, 4.272], "birefringence": 0.0, "reflectance_below_the_gap": 0.385, "electronic_polarisability_Å3_per_formula_unit": 11.9, "electronic_permittivity_tensor": [[18.2, 0, 0], [0, 18.2, 0], [0, 0, 18.2]], "born_charges_e": [{"site": "Nb", "mean": 5.11}, {"site": "Ru", "mean": -7.54}, {"site": "Sb", "mean": 2.43}]}, "ground_state": {"method": "r²SCAN", "program": "dft", "energy_above_hull_meV_per_atom": 0, "magnetic_order": "none"}, "notes_on_the_results": {"notes": ["Where the gap without exact exchange is narrow or closed, as it is here, HSE06's electronic permittivity can be far off.", "The remaining notes are on the crystal's structure and ground state.", "Without spin–orbit coupling, a narrow gap in r²SCAN of a compound of Sb, Te, Hg or Tl can be too wide as well as too narrow."]}, "run_times": {"this_property": ["HSE06 single point (3 atoms, 4×4×4 k-mesh): 4 s on 16 vCPUs (AMD EPYC).", "HSE06 DFPT permittivity and Born charges with their ground state (3 atoms, 4×4×4 k-mesh, 6×6×6 k-mesh for the field's response in a reduced basis, 3×3×3 k-mesh for the exact exchange in that response): 66 s on 16 vCPUs (AMD EPYC).", "Together these used 19 vCPU-minutes."]}}